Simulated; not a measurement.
{"formula": "UVSe3", "space_group": "Pnma", "property": "electric field gradients and quadrupole couplings", "method": {"name": "r²SCAN", "program": "dft", "known_error": "In our tests on 74 crystals, none a known magnet or with a U, 83 quadrupole couplings lay typically 10% from the measured ones, but small ones can be far off, and in four salts with nearly degenerate d orbitals Fe's Mössbauer splittings were mostly 1.6 to 3 times too large."}, "notes": ["The gradients are for atoms at rest. Vzz is the tensor's principal value of largest size. A coupling is the size of eQVzz/h, for the isotope's tabulated quadrupole moment Q (Stone, IAEA, INDC(NDS)-0833, 2021). A site's number counts its element's sites in the structure's order.", "Spin–orbit coupling is left out, which can move the gradients at and beside U. In our tests it moved some heavy elements' by next to nothing, and Bi's in Bi₂Se₃ by over half.", "The gradients are those of the magnetic state, whose order, uneven filling of the orbitals or slight distortion can give a site a gradient or an asymmetry that the structure's symmetry forbids. Where it makes a site's atoms differ, the largest is given. An NQR line leaves out the hyperfine field of that order, which would split it.", "The remaining notes are on the crystal's structure and ground state.", "A partly filled 5f shell has several states in r²SCAN, and a calculation can end in one that is up to 0.1 eV per atom above the lowest, with another gap and another ranking of the magnetic orders.", "The ground state's moments on uranium are the spins alone, without the orbital moments that spin–orbit coupling brings. The real moments on uranium, and their order, may be quite different, or they may vanish.", "r²SCAN puts the filled 5f levels of uranium too high and the empty ones too low, so the real gap may be much wider than r²SCAN's.", "r²SCAN can choose the wrong magnetic order, or give one to a crystal that really has none."], "caution": "Some of these results are doubtful; see the notes after them.", "structure": {"cell": {"a": 7.319, "b": 9.52, "c": 6.495}, "sites": [["U", "4c", 0.1188, 0.25, 0.4462], ["V", "4a", 0, 0, 0], ["Se", "4c", 0.4622, 0.25, 0.6447], ["Se", "8d", 0.1805, 0.5622, 0.6642]], "relaxed_in": "r²SCAN", "starting_structure": "a calculated one from the Materials Project"}, "values": {"sites": {"U": {"Vzz_1e21_V_per_m2": null}, "V": {"Vzz_1e21_V_per_m2": 1.57, "asymmetry": 0.81, "Vzz_axis": "towards a neighbouring Se", "isotope": "51V", "quadrupole_coupling_size_MHz": 1.97, "highest_NQR_line_MHz": 0.393}, "Se1": {"Vzz_1e21_V_per_m2": -4.81, "asymmetry": 0.6}, "Se2": {"Vzz_1e21_V_per_m2": -6.05, "asymmetry": 0.94}}}, "ground_state": {"method": "r²SCAN", "program": "dft", "energy_above_hull_meV_per_atom": 0, "magnetic_order": "ferromagnetic"}, "notes_on_the_results": {"notes": ["In 10²¹ V/m², Vzz comes out as −17.2 (asymmetry 0.09) at U. That isn't given as a value, since the f shell may be partly filled, and this calculation can't be relied on for which of its orbitals are filled.", "By Löwdin's projections, V's d orbitals hold 3.76 electrons, and dxy + dx²−y² − (dxz + dyz)/2 − dz² is +0.03, with z along the axis of Vzz. These counts move charge from anions to cations, so they compare only between sites with like neighbours, and to about 0.03 electron. A positive imbalance makes Vzz more positive, but uneven p orbitals, which aren't counted, often outweigh it.", "Where the asymmetry is near 1, Vzz's sign and axis say little.", "The remaining notes are on the crystal's structure and ground state.", "The ground state's band edges weren't searched for again with spin–orbit coupling, so its gap with that may be too wide."]}, "run_times": {"this_property": ["r²SCAN single point with electric field gradients (20 atoms, 90 k-points, spin-polarised): 81 s on 16 vCPUs (AMD EPYC).", "r²SCAN single point (20 atoms, 90 k-points, spin-polarised): 90 s on 16 vCPUs (AMD EPYC).", "Together these used 46 vCPU-minutes."]}}